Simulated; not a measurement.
{"formula": "HfSi1.5Ge0.5", "space_group": "Cmcm", "property": "random alloy", "of": {"alloy": "Hf(Si1-xGex)2", "x": 0.25}, "method": {"name": "r²SCAN on a special quasirandom cell of 60 atoms, at 0 K and without the entropy of mixing", "program": "The DFT code, and icet 4.0 for the arrangement", "known_error": "We have no test on such alloys, and in our tests on eight alloys of two metals, the mixing energy missed the measured or fitted one by 17 meV per atom on average, and by 48 in Cu–Au."}, "notes": ["Neither end member was found to have moments, and the cell was calculated without spin.", "Ge is spread evenly over 2 kinds of site, though real atoms may prefer one.", "The formation energy is relative to hcp Hf, diamond Ge and diamond Si."], "values": {"mixing_energy_meV_per_atom": 9.6, "interaction_parameter_eV_per_shared_site": 0.076, "formation_energy_eV_per_atom": -0.532, "density_g_per_cm3": 8.57, "volume_Å3_per_atom": 16.59, "volume_above_vegards_law_percent": 0.1}, "structure": {"cell": {"a": 3.689, "b": 14.723, "c": 3.665}, "sites": [["Hf", "4c", 0, 0.1061, 0.25], [{"Si": 0.75, "Ge": 0.25}, "4c", 0, 0.4454, 0.25], [{"Si": 0.75, "Ge": 0.25}, "4c", 0, 0.7497, 0.25]], "relaxed_in": "r²SCAN", "starting_structure": "one between the relaxed HfSi2 and HfGe2, both begun in the structure of HfSi2, which is a measured one from the Crystallography Open Database"}, "ground_state": {"method": "r²SCAN", "program": "dft", "energy_above_hull_meV_per_atom": 40}, "notes_on_the_results": {"notes": ["Among measured and predicted phases the hull is of HfSi (Pnma), Ge and Si, and lies 30 meV per atom below the end members in this structure, from which the mixing energy is taken.", "The mixing energy takes the end members on the cell's own k-points, and would be 9.1 meV per atom with them on their usual meshes. In our tests on small cells of metals, the k-points left errors of up to 4 meV per atom in the mixing energy.", "The structure is the supercell's average, in HfSi2's symmetry, and the atoms lie up to 0.06 Å from its sites. A learned potential took the relaxation's first steps, and DFT finished it."]}, "run_times": {"this_property": ["r²SCAN single point, 5 runs (6 atoms): from 6 s (320 k-points, light settings) to 12 s (896 k-points) on 4 vCPUs (AMD EPYC), summing to 42 s.", "r²SCAN relaxation (6 atoms, 384 k-points, 5 steps): 12 s on 4 vCPUs (AMD EPYC).", "r²SCAN relaxation (6 atoms, 896 k-points, 6 steps): 8 s on 16 vCPUs (AMD EPYC).", "r²SCAN single point with band energies (6 atoms, 448 k-points, bands at 369 k-points): 6 s on 16 vCPUs (AMD EPYC).", "r²SCAN single point with density of states (6 atoms, 196 k-points, 1,568-point k-mesh for the density of states): 24 s on 4 vCPUs (Intel Xeon).", "r²SCAN+SOC single point with density of states (6 atoms, 196 k-points, 1,568-point k-mesh for the density of states): 12 s on 16 vCPUs (AMD EPYC).", "The learned potential PET-MAD, first guess at the structure, which DFT may not use (6 atoms): 11 s on 4 vCPUs (AMD EPYC).", "r²SCAN single point, 5 runs (6 atoms): from 9 s (320 k-points, light settings) to 18 s (800 k-points) on 4 vCPUs (AMD EPYC), summing to 64 s.", "r²SCAN single point, 3 runs: from 19 s (6 atoms, 1,200 k-points) to 4.1 min (60 atoms, 120 k-points) on 16 vCPUs (AMD EPYC), summing to 4.8 min.", "r²SCAN relaxation (6 atoms, 384 k-points, 5 steps): 17 s on 4 vCPUs (AMD EPYC).", "r²SCAN relaxation, 2 runs: 9 s (6 atoms, 800 k-points, 5 steps) and 2.5 min (60 atoms, 48 k-points, 4 steps) on 16 vCPUs (AMD EPYC).", "r²SCAN single point with band energies (6 atoms, 448 k-points, bands at 330 k-points): 9 s on 16 vCPUs (AMD EPYC).", "The learned potential PET-MAD, relaxations of the shaken end members, with the choice of their supercell (60 atoms): 32 s on 4 vCPUs (AMD EPYC).", "icet and the learned potential PET-MAD, search for a special quasirandom structure, and its relaxation to start DFT from (60 atoms): 37 s on 4 vCPUs (AMD EPYC).", "Together these used 2.4 vCPU-hours.", "Of these, the runs added for a random alloy's supercell (methods run: r²SCAN, a learned potential) used 2.3 vCPU-hours.", "A calculation may also rest on runs that weren't added for it.", "Its runs, timed or not, include those on its pure end members."]}}